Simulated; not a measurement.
{"formula": "Zn2BeO3", "space_group": "Imm2", "property": "point defect", "of": {"defect": "Be on Zn's site"}, "method": {"name": "r²SCAN supercell at one k-point, searched from several starting structures in PBEsol, corrected for its size, and set against HSE06's band edges", "program": "VASP 6.6.1, with our DFT code for the band edges and the permittivity, and pydefect 0.10.1 for the correction", "known_error": "This sort of defect wasn't checked systematically, but donors' levels deeper than 0.1 eV were 0.4 eV from measured ones on average, and anion vacancies' 0.6 eV; formation energies were 0.5 eV off for Schottky and Frenkel pairs, nearly all in halides, and a like calculation of neutral oxygen vacancies was 0.8 eV off."}, "notes": ["Charges from +2 to −2 were calculated, in a supercell of 96 atoms whose images lie 10.6 Å apart. There, at one mean-value k-point, away from Γ, VASP relaxed 16 defect structures with PBEsol, and then, with r²SCAN, the best at each charge that the defect held. A relaxation stops, often at its first step in the second functional, once it is predicted to gain under 4 meV more in the first or 8 meV in the second, and that gain is counted. One that runs out of steps may have up to 50 meV left. The size correction (after Kumagai and Oba) uses a static permittivity of 8.0 to 10.5 by axis.", "An electron that might trap itself beside it wasn't sought. Only the nearest neighbours are listed, so longer bonds may be left out. HSE06 often makes so wide a gap too narrow, by a few tenths of an eV or, in the widest, by over 2 eV, so levels may lie further from one edge or both than is given, and one just inside the true gap may be missed. The edges' error also passes into the formation energies of charged states, and of those with a shallow or localised carrier.", "The remaining notes are on the crystal's structure and ground state.", "The gap of an oxide of Zn, Cd, In or tetravalent Sn in r²SCAN is often half the real one."], "caution": "Some of these results are doubtful; see the notes after them.", "values": {"host_band_gap_eV": 3.57, "stable_charges": [0], "transition_levels": [], "formation_energy_with_fermi_level_at_valence_band_top_eV": {"+2": 1.17, "0": 0.35}, "formation_energy_with_fermi_level_in_mid_gap_eV": 0.35, "growth_for_these_energies": {"favours_the_defect": "most", "chemical_potentials_from_elements_at_0_K_eV": {"Be": -4.86, "Zn": -2.17}, "in_equilibrium_with": ["the phases into which the crystal would decompose, in its place", "solid BeO from the Materials Project", "solid ZnO from the Materials Project"]}}, "structure": {"cell": {"a": 2.985, "b": 9.104, "c": 4.371}, "sites": [["Zn", "4d", 0, 0.3382, 0], ["Be", "2a", 0, 0, 0.0028], ["O", "2b", 0, 0.5, 0.298], ["O", "4d", 0, 0.1483, 0.2114]], "relaxed_in": "r²SCAN", "starting_structure": "a calculated one from the Alexandria database"}, "ground_state": {"method": "r²SCAN", "program": "our DFT code", "energy_above_hull_meV_per_atom": 64, "magnetic_order": "none"}, "notes_on_the_results": {"notes": ["Aligned by the mean electrostatic potential, HSE06's valence-band top lies 0.93 eV below r²SCAN's, and its conduction-band bottom 0.32 eV above r²SCAN's, whose gap is 2.33 eV with the supercell's settings. Unless it is said below, a deep level stays put while those edges move, so its depth changes by that edge's shift.", "The defect is neutral at every Fermi level, with no level in the gap. No positive state was found to be stable in the gap (though the crossing (+2/0) lies only 0.41 eV inside the valence band).", "At a charge of 0, it has 4 O at 1.68 to 1.74 Å, where Zn had 4 O at 1.96 Å.", "These energies put the crystal 64 meV per atom above its competing phases of other formulas, so it is taken as level with them, which narrows the chemical potentials' range or fixes them.", "O₂ is taken as no richer than at 1000 K and 1 bar, and all else is at 0 K. No growth is in equilibrium with so unstable a crystal. Its own atoms' chemical potentials are on average 0.06 eV higher than those that are used, and one element's may be many times that, which would shift the formation energies, but not the levels."]}, "run_times": {"this_property": ["Our DFT code, r²SCAN single point (6 atoms, 144 k-points): 5 s on 4 vCPUs (Intel Xeon 6975P-C).", "Our DFT code, HSE06 single point (6 atoms, 144 k-points): 10 s on 16 vCPUs (AMD EPYC).", "Our DFT code, r²SCAN single point with band energies (6 atoms, 384 k-points, bands at 4 k-points): 4 s on 4 vCPUs (AMD EPYC).", "Our DFT code, r²SCAN DFPT Γ-point phonons, permittivity and Born charges with their ground state (6 atoms, 243 k-points, further k-points of its own for the field's response): 36 s on 4 vCPUs (Intel Xeon 6975P-C).", "pydefect, finite-size charge corrections, 19 runs: 2 to 4 s each on 4 vCPUs (AMD EPYC), summing to 54 s.", "Its runs, timed or not, include those on the perfect crystal, and any on an element, but not those behind its hull of competing phases."]}}